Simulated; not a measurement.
{"formula": "SrRhSn3", "space_group": "I4mm", "property": "plasma frequency and Fermi velocity", "method": {"name": "r²SCAN", "program": "The DFT code and BoltzTraP2 26.3.1", "known_error": "In our tests on 28 metals, its plasma frequencies missed the measured ones by 13% in the median and were mostly too high, most of all in the magnets Fe and FeSn, at 1.7 and 2.6 times the measured."}, "notes": ["BoltzTraP2 interpolated the bands from 380 irreducible k-points. The sums over the Fermi surface are at 300 K, without spin–orbit coupling. The plasma frequency is Drude's, unscreened. All electrons are taken to have one mean free path λ, which isn't calculated. Correlations that make electrons heavier are left out."], "values": {"plasma_frequency_eV": 3.86, "rms_fermi_velocity_1e5_m_per_s": 6.46, "resistivity_times_mean_free_path_1e-16_ohm_m2": 22.1, "lowest_plasma_frequency_eV": 3.55, "highest_plasma_frequency_eV": 4.42, "resistivity_times_mean_free_path_along_best_axis_1e-16_ohm_m2": 17.1, "resistivity_times_mean_free_path_along_worst_axis_1e-16_ohm_m2": 25.8}, "structure": {"cell": {"a": 4.812, "c": 11.085}, "sites": [["Sr", "2a", 0, 0, 0], ["Rh", "2a", 0, 0, 0.3459], ["Sn", "2a", 0, 0, 0.5756], ["Sn", "4b", 0, 0.5, 0.2501]], "relaxed_in": "r²SCAN", "starting_structure": "a calculated one from the Alexandria database"}, "ground_state": {"method": "r²SCAN", "program": "dft", "energy_above_hull_meV_per_atom": 8, "magnetic_order": "none"}, "notes_on_the_results": {"notes": ["The plasma frequency is 3.55 eV in the ab plane and 4.42 along c, with a root mean square of 3.86. On their own k-mesh, these sums have 0.35 states per eV and atom at the Fermi level.", "The resistivity times λ is 25.8 × 10⁻¹⁶ Ω m² in the ab plane and 17.1 along c, with a harmonic mean of 22.1."]}, "run_times": {"this_property": ["r²SCAN single point with band energies, 4 runs (5 atoms, 400 k-points): from 16 s (bands at 66 k-points) to 38 s (bands at 320 k-points) on 4 vCPUs (AMD EPYC), summing to 2.0 min.", "r²SCAN single point with band energies (5 atoms, 400 k-points, bands at 380 k-points): 17 s on 16 vCPUs (AMD EPYC).", "BoltzTraP2, band interpolation and Boltzmann transport, 3 runs (5 atoms, 4 bands): from 6 s (66 irreducible k-points) to 8 s (153 irreducible k-points) on 4 vCPUs (AMD EPYC), summing to 20 s.", "Together these used 14 vCPU-minutes."]}}